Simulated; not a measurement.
{"formula": "Rh2HfIn", "space_group": "P4/mmm", "property": "plasma frequency and Fermi velocity", "method": {"name": "r²SCAN", "program": "The DFT code and BoltzTraP2 26.3.1", "known_error": "In our tests on 28 metals, its plasma frequencies missed the measured ones by 13% in the median and were mostly too high, most of all in the magnets Fe and FeSn, at 1.7 and 2.6 times the measured."}, "notes": ["BoltzTraP2 interpolated the bands from 288 irreducible k-points. The sums over the Fermi surface are at 300 K, without spin–orbit coupling. The plasma frequency is Drude's, unscreened. All electrons are taken to have one mean free path λ, which isn't calculated. Correlations that make electrons heavier are left out."], "caution": "The crystal's structure or ground state is in some doubt; see the notes after the results.", "structure": {"cell": {"a": 3.306, "c": 6.162}, "sites": [["Rh", "2g", 0, 0, 0.2441], ["Hf", "1c", 0.5, 0.5, 0], ["In", "1d", 0.5, 0.5, 0.5]], "relaxed_in": "r²SCAN", "starting_structure": "a calculated one from the Open Quantum Materials Database"}, "values": {"plasma_frequency_eV": 4.39, "rms_fermi_velocity_1e5_m_per_s": 5.61, "resistivity_times_mean_free_path_1e-16_ohm_m2": 14.8, "lowest_plasma_frequency_eV": 1.72, "highest_plasma_frequency_eV": 5.24, "resistivity_times_mean_free_path_along_best_axis_1e-16_ohm_m2": 10.4, "resistivity_times_mean_free_path_along_worst_axis_1e-16_ohm_m2": 93.2}, "ground_state": {"method": "r²SCAN", "program": "dft", "energy_above_hull_meV_per_atom": 50, "magnetic_order": "none"}, "notes_on_the_results": {"notes": ["The plasma frequency is 5.24 eV in the ab plane and 1.72 along c, with a root mean square of 4.39. On their own k-mesh, these sums have 0.39 states per eV and atom at the Fermi level.", "The resistivity times λ is 10.4 × 10⁻¹⁶ Ω m² in the ab plane and 93.2 along c, with a harmonic mean of 14.8.", "The remaining notes are on the crystal's structure and ground state.", "The crystal lies 50 meV per atom above another structure of this formula, one from OQMD in space group I4/mmm."]}, "run_times": {"this_property": ["r²SCAN single point with band energies, 3 runs (4 atoms, 648 k-points): from 7 s (bands at 108 k-points) to 8 s (bands at 320 k-points) on 4 vCPUs (AMD EPYC), summing to 23 s.", "BoltzTraP2, band interpolation and Boltzmann transport, 2 runs (4 atoms, 3 bands): 4 s (108 irreducible k-points) and 5 s (288 irreducible k-points) on 4 vCPUs (Intel Xeon).", "Together these used 2.1 vCPU-minutes."]}}